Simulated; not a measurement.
{"series": "Responses to fields and strains: GaN with 4 Zn on cation sites and 4 Ti on cation sites, in a cell of 48 formula units, as a film", "what_changes": "the strain", "about": "These values are gathered from the members' own records, and the series may have further members that aren't given here. A pair of members is compared in the methods that have both. The methods disagree on it if two put it in opposite orders, each by more than any stated margin, and it's otherwise too close to tell if one is within that margin. Signs are counted likewise. A percentage is null where the mean size is within the margin. Agreement between methods doesn't show that they're right.", "quantities": [{"quantity": "the wurtzite phase's static permittivity along c", "methods_and_checks": ["DFT, for one domain at 0 K, from structures that the learned potential PET-MAD proposed. Each functional has its own relaxations. Against measurements, the static permittivity of stress-free cells in r²SCAN+rVV10 had errors of +0 to +1% (2 values) in GaN."], "members": [{"member": "-2%", "r²SCAN+rVV10": 11.8, "r²SCAN": 11.92, "PBEsol": 12.59, "LDA": 12.12}, {"member": "0%", "r²SCAN+rVV10": 12.26, "r²SCAN": 12.38, "PBEsol": 13.12, "LDA": 12.62}, {"member": "2%", "r²SCAN+rVV10": 12.8, "r²SCAN": 12.87, "PBEsol": 13.73, "LDA": 13.22}], "agreement": {"margin": 0.05, "all methods": {"on_each_member's_sign": {"agree": 3, "disagree": 0}, "on_each_pair's_order": {"agree": 3, "disagree": 0}}, "r²SCAN against r²SCAN+rVV10": {"on_each_member's_sign": {"agree": 3, "disagree": 0}, "on_each_pair's_order": {"agree": 3, "disagree": 0}, "mean_difference": 0.103, "mean_absolute_difference_as_percent_of_the_mean_size": 0.8, "mean_absolute_difference_in_changes_between_members_as_percent_of_their_mean_size": 5.0}, "PBEsol against r²SCAN+rVV10": {"on_each_member's_sign": {"agree": 3, "disagree": 0}, "on_each_pair's_order": {"agree": 3, "disagree": 0}, "mean_difference": 0.86, "mean_absolute_difference_as_percent_of_the_mean_size": 7.0, "mean_absolute_difference_in_changes_between_members_as_percent_of_their_mean_size": 14.0}, "LDA against r²SCAN+rVV10": {"on_each_member's_sign": {"agree": 3, "disagree": 0}, "on_each_pair's_order": {"agree": 3, "disagree": 0}, "mean_difference": 0.367, "mean_absolute_difference_as_percent_of_the_mean_size": 3.0, "mean_absolute_difference_in_changes_between_members_as_percent_of_their_mean_size": 10.0}}}, {"quantity": "the wurtzite phase's e33, in C/m²", "methods_and_checks": ["DFT, for one domain at 0 K, from structures that the learned potential PET-MAD proposed. Each functional has its own relaxations. This quantity wasn't checked against measurements in GaN."], "members": [{"member": "-2%", "r²SCAN+rVV10": 0.6, "r²SCAN": 0.53, "PBEsol": 0.57, "LDA": 0.64}, {"member": "0%", "r²SCAN+rVV10": 0.9, "r²SCAN": 0.83, "PBEsol": 0.87, "LDA": 0.95}, {"member": "2%", "r²SCAN+rVV10": 1.24, "r²SCAN": 1.16, "PBEsol": 1.21, "LDA": 1.29}], "agreement": {"margin": 0.015, "all methods": {"on_each_member's_sign": {"agree": 3, "disagree": 0}, "on_each_pair's_order": {"agree": 3, "disagree": 0}}, "r²SCAN against r²SCAN+rVV10": {"on_each_member's_sign": {"agree": 3, "disagree": 0}, "on_each_pair's_order": {"agree": 3, "disagree": 0}, "mean_difference": -0.0733, "mean_absolute_difference_as_percent_of_the_mean_size": 8.0, "mean_absolute_difference_in_changes_between_members_as_percent_of_their_mean_size": 1.6}, "PBEsol against r²SCAN+rVV10": {"on_each_member's_sign": {"agree": 3, "disagree": 0}, "on_each_pair's_order": {"agree": 3, "disagree": 0}, "mean_difference": -0.03, "mean_absolute_difference_as_percent_of_the_mean_size": 3.3, "mean_absolute_difference_in_changes_between_members_as_percent_of_their_mean_size": 0.0}, "LDA against r²SCAN+rVV10": {"on_each_member's_sign": {"agree": 3, "disagree": 0}, "on_each_pair's_order": {"agree": 3, "disagree": 0}, "mean_difference": 0.0467, "mean_absolute_difference_as_percent_of_the_mean_size": 5.1, "mean_absolute_difference_in_changes_between_members_as_percent_of_their_mean_size": 1.6}}}, {"quantity": "the wurtzite phase's d33 with its plane clamped, in pm/V", "methods_and_checks": ["DFT, for one domain at 0 K, from structures that the learned potential PET-MAD proposed. Each functional has its own relaxations. This quantity wasn't checked against measurements in GaN."], "members": [{"member": "-2%", "r²SCAN+rVV10": 1.5, "r²SCAN": 1.33, "PBEsol": 1.49, "LDA": 1.57}, {"member": "0%", "r²SCAN+rVV10": 2.54, "r²SCAN": 2.34, "PBEsol": 2.57, "LDA": 2.62}, {"member": "2%", "r²SCAN+rVV10": 3.95, "r²SCAN": 3.71, "PBEsol": 4.06, "LDA": 4.05}], "agreement": {"margin": 0.05, "all methods": {"on_each_member's_sign": {"agree": 3, "disagree": 0}, "on_each_pair's_order": {"agree": 3, "disagree": 0}}, "r²SCAN against r²SCAN+rVV10": {"on_each_member's_sign": {"agree": 3, "disagree": 0}, "on_each_pair's_order": {"agree": 3, "disagree": 0}, "mean_difference": -0.203, "mean_absolute_difference_as_percent_of_the_mean_size": 7.6, "mean_absolute_difference_in_changes_between_members_as_percent_of_their_mean_size": 2.9}, "PBEsol against r²SCAN+rVV10": {"on_each_member's_sign": {"agree": 3, "disagree": 0}, "on_each_pair's_order": {"agree": 3, "disagree": 0}, "mean_difference": 0.0433, "mean_absolute_difference_as_percent_of_the_mean_size": 1.9, "mean_absolute_difference_in_changes_between_members_as_percent_of_their_mean_size": 4.9}, "LDA against r²SCAN+rVV10": {"on_each_member's_sign": {"agree": 3, "disagree": 0}, "on_each_pair's_order": {"agree": 3, "disagree": 0}, "mean_difference": 0.0833, "mean_absolute_difference_as_percent_of_the_mean_size": 3.1, "mean_absolute_difference_in_changes_between_members_as_percent_of_their_mean_size": 1.2}}}, {"quantity": "the wurtzite phase's thickness coupling kt², in %", "methods_and_checks": ["DFT, for one domain at 0 K, from structures that the learned potential PET-MAD proposed. Each functional has its own relaxations. This quantity wasn't checked against measurements in GaN."], "members": [{"member": "-2%", "r²SCAN+rVV10": 0.9, "r²SCAN": 0.7, "PBEsol": 0.7, "LDA": 0.9}, {"member": "0%", "r²SCAN+rVV10": 2.1, "r²SCAN": 1.7, "PBEsol": 1.9, "LDA": 2.2}, {"member": "2%", "r²SCAN+rVV10": 4.2, "r²SCAN": 3.6, "PBEsol": 3.9, "LDA": 4.3}], "agreement": {"margin": 0.15, "all methods": {"on_each_member's_sign": {"agree": 3, "disagree": 0}, "on_each_pair's_order": {"agree": 3, "disagree": 0}}, "r²SCAN against r²SCAN+rVV10": {"on_each_member's_sign": {"agree": 3, "disagree": 0}, "on_each_pair's_order": {"agree": 3, "disagree": 0}, "mean_difference": -0.4, "mean_absolute_difference_as_percent_of_the_mean_size": 16.7, "mean_absolute_difference_in_changes_between_members_as_percent_of_their_mean_size": 12.1}, "PBEsol against r²SCAN+rVV10": {"on_each_member's_sign": {"agree": 3, "disagree": 0}, "on_each_pair's_order": {"agree": 3, "disagree": 0}, "mean_difference": -0.233, "mean_absolute_difference_as_percent_of_the_mean_size": 9.7, "mean_absolute_difference_in_changes_between_members_as_percent_of_their_mean_size": 3.0}, "LDA against r²SCAN+rVV10": {"on_each_member's_sign": {"agree": 3, "disagree": 0}, "on_each_pair's_order": {"agree": 3, "disagree": 0}, "mean_difference": 0.0667, "mean_absolute_difference_as_percent_of_the_mean_size": 2.8, "mean_absolute_difference_in_changes_between_members_as_percent_of_their_mean_size": 3.0}}}, {"quantity": "the wurtzite phase's C33, in GPa", "methods_and_checks": ["DFT, for one domain at 0 K, from structures that the learned potential PET-MAD proposed. Each functional has its own relaxations. Against measurements, the stiffness of stress-free cells in r²SCAN+rVV10 had errors of −2 to +5% (5 values) in GaN."], "members": [{"member": "-2%", "r²SCAN+rVV10": 401.0, "r²SCAN": 396.0, "PBEsol": 380.0, "LDA": 407.0}, {"member": "0%", "r²SCAN+rVV10": 356.0, "r²SCAN": 353.0, "PBEsol": 338.0, "LDA": 361.0}, {"member": "2%", "r²SCAN+rVV10": 315.0, "r²SCAN": 313.0, "PBEsol": 298.0, "LDA": 319.0}], "agreement": {"margin": 1.5, "all methods": {"on_each_member's_sign": {"agree": 3, "disagree": 0}, "on_each_pair's_order": {"agree": 3, "disagree": 0}}, "r²SCAN against r²SCAN+rVV10": {"on_each_member's_sign": {"agree": 3, "disagree": 0}, "on_each_pair's_order": {"agree": 3, "disagree": 0}, "mean_difference": -3.33, "mean_absolute_difference_as_percent_of_the_mean_size": 0.9, "mean_absolute_difference_in_changes_between_members_as_percent_of_their_mean_size": 3.5}, "PBEsol against r²SCAN+rVV10": {"on_each_member's_sign": {"agree": 3, "disagree": 0}, "on_each_pair's_order": {"agree": 3, "disagree": 0}, "mean_difference": -18.7, "mean_absolute_difference_as_percent_of_the_mean_size": 5.2, "mean_absolute_difference_in_changes_between_members_as_percent_of_their_mean_size": 4.7}, "LDA against r²SCAN+rVV10": {"on_each_member's_sign": {"agree": 3, "disagree": 0}, "on_each_pair's_order": {"agree": 3, "disagree": 0}, "mean_difference": 5.0, "mean_absolute_difference_as_percent_of_the_mean_size": 1.4, "mean_absolute_difference_in_changes_between_members_as_percent_of_their_mean_size": 2.3}}}]}